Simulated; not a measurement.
{"formula": "AgCu2SnTe4", "space_group": "I-42m", "property": "relaxed structure and formation energy", "method": {"name": "r²SCAN+rVV10", "program": "dft"}, "notes": ["A learned potential took the relaxation's first steps, and DFT finished it. No distortion of lower symmetry was looked for, except any that an order of spins or orbitals brings, so the crystal may be unstable against one.", "The values with spin–orbit coupling rest on a further run, with no atom moved. All the others leave it out.", "The hull is built from a list of measured and predicted phases of these elements, in the same method. Most of those were relaxed by a learned potential and then loosely by DFT, which in a few left the potential's cell as it was.", "In our tests the cohesive energies of 22 transition metals missed by 0.4 eV per atom on average, and a compound carries its elements' errors in proportion.", "The states at the Fermi level are averaged over about 0.1 eV.", "The formation energy is relative to fcc Ag, fcc Cu, grey Sn and trigonal Te.", "Our list of phases has no other structure of this formula, so none was compared."], "structure": {"cell": {"a": 6.115, "c": 12.292}, "sites": [["Ag", "2a", 0, 0, 0], ["Cu", "4d", 0, 0.5, 0.25], ["Sn", "2b", 0, 0, 0.5], ["Te", "8i", 0.2456, 0.2456, 0.1399]], "relaxed_in": "r²SCAN+rVV10", "before_relaxation": {"source": "a calculated one from the Alexandria database", "space_group": "I-42m", "cell": {"a": 6.221, "c": 12.426}, "sites": [["Ag", "2a", 0, 0, 0], ["Cu", "4d", 0, 0.5, 0.25], ["Sn", "2b", 0, 0, 0.5], ["Te", "8i", 0.2453, 0.2453, 0.1402]]}}, "values": {"formation_energy_eV_per_atom": -0.133, "energy_above_hull_meV_per_atom": 11, "cohesive_energy_eV_per_atom": 3.25, "band_gap_eV": 0.0, "states_at_fermi_level_per_eV_per_atom": 0.45, "unenhanced_sommerfeld_coefficient_mJ_per_K2_per_mol_of_atoms": 1.06, "density_g_per_cm3": 6.24, "volume_Å3_per_atom": 28.73, "magnetic_order": "none", "formation_energy_with_spin_orbit_eV_per_atom": -0.131, "band_gap_with_spin_orbit_eV": 0.0, "states_at_fermi_level_with_spin_orbit_per_eV_per_atom": 0.46, "dimensions_of_bonding": 3, "is_polar": false, "nearest_neighbours_Å": {"Cu–Te": 2.55, "Ag–Te": 2.73, "Sn–Te": 2.79}, "neighbours": {"Ag": "4 Te at 2.73 Å [AgTe₄ tetrahedron, angles 102 to 113°]", "Cu": "4 Te at 2.55 Å [CuTe₄ tetrahedron, angles 106 to 116°]", "Sn": "4 Te at 2.79 Å [SnTe₄ tetrahedron, angles 104 to 112°]", "Te": "2 Cu at 2.55 Å, 1 Ag at 2.73 Å and 1 Sn at 2.79 Å"}, "lowest_mixture_of_other_formulas": [{"formula": "Cu5Sn2Te7", "space_group": "C2", "share_of_atoms": 0.7, "formation_energy_eV_per_atom": -0.16, "structure_is_from": "the Materials Project"}, {"formula": "Ag2Te", "space_group": "P2_1/c", "share_of_atoms": 0.15, "formation_energy_eV_per_atom": -0.081, "structure_is_from": "the Materials Project"}, {"formula": "AgSnTe2", "space_group": "R-3m", "share_of_atoms": 0.1, "formation_energy_eV_per_atom": -0.208, "structure_is_by_analogy": true}, {"formula": "Te", "share_of_atoms": 0.05}], "energy_above_that_mixture_meV_per_atom": 11}, "notes_on_the_results": {"notes": ["Through its 4 Te, Ag shares corners with 8 Cu and 4 Sn. Through its 4 Te, Cu shares corners with 4 Ag, 4 Cu (Cu–Te–Cu 116°) and 4 Sn. Through its 4 Te, Sn shares corners with 4 Ag and 8 Cu.", "The relaxed crystal is itself among the listed phases, one from Alexandria.", "No lower state came from starting with parallel or opposed spins."], "on_the_method": {"known_error": "On compounds with a large volume per atom in our tests, it missed measured formation enthalpies by 0.06 eV per atom and volumes by 1.7% on average. Its competing phases and elements may have used any of our builds. Put on one zero, their energies agreed within 0.13 meV per atom in nine of ten, but about one magnetic run in fifty ended in another state."}}, "run_times": {"relaxation_and_ground_state": ["The learned potential PET-MAD, first guess at the structure, which DFT may not use (8 atoms): 13 s on 4 vCPUs (AMD EPYC).", "r²SCAN+rVV10 single point, 8 runs (8 atoms): from 10 s (147 k-points, light settings) to 24 s (392 k-points) on 4 vCPUs (AMD EPYC), summing to 2.3 min.", "r²SCAN+rVV10 single point, 4 runs (16 atoms, 64 k-points, spin-polarised, light settings): 15 to 20 s each on 16 vCPUs (AMD EPYC), summing to 73 s.", "r²SCAN+rVV10 relaxation, 2 runs (8 atoms, 5 steps): 11 s (200 k-points) and 17 s (392 k-points) on 16 vCPUs (AMD EPYC).", "r²SCAN+rVV10 single point with band energies (8 atoms, 200 k-points, bands at 112 k-points): 14 s on 16 vCPUs (AMD EPYC).", "r²SCAN+rVV10 single point with density of states (8 atoms, 75 k-points, 600-point k-mesh for the density of states): 16 s on 4 vCPUs (AMD EPYC).", "r²SCAN+rVV10+SOC single point with density of states (8 atoms, 75 k-points, 600-point k-mesh for the density of states): 27 s on 16 vCPUs (AMD EPYC).", "Together these used 49 vCPU-minutes."]}}